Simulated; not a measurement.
{"formula": "NdOsH5", "space_group": "Cmcm", "property": "band gap", "method": {"name": "HSE06, without phonons or spin–orbit coupling, but for the values that name the coupling", "program": "our DFT code", "known_error": "In our tests on 13 compounds of Ru, Rh or Os without moments, to which it gave under 2.3 eV, HSE06's gap was always wider than the measured one, by 0.35 eV on average."}, "notes": ["HSE06's band edges were sought on its k-mesh, at points where the ground state's bands lie at or near their edges, and where its own levels pointed to a narrower gap. So a place that symmetry doesn't fix is usually taken from those bands, and is only rough.", "Real 4f levels can lie within the gap, and absorb light below it.", "Coordinates of k are in the reciprocal axes of the conventional cell.", "The remaining notes are on the crystal's structure and ground state.", "Nd is calculated as trivalent, with its 4f electrons held in the core, so their moment and levels are left out. Its PAW file is pslibrary's, regenerated with an added f projector that was set by agreement with VASP.", "The ground state's values with spin–orbit coupling are our DFT code's without it, plus the changes that VASP finds in r²SCAN, since our DFT code can't add it with our PAW files that hold 4f electrons in the core."], "values": {"band_gap_eV": 2.49, "gap_type": "indirect", "valence_top_at": "near k = (0, 0, 0.23)", "conduction_bottom_at": "near k = (0.15, 0.01, 0.3)", "least_direct_gap_eV": 2.55, "least_direct_gap_at": "near k = (0, 0, 0.27)", "band_gap_with_spin_orbit_eV": 2.4, "least_direct_gap_with_spin_orbit_eV": 2.47}, "structure": {"cell": {"a": 4.937, "b": 8.489, "c": 6.297}, "sites": [["Nd", "4c", 0, 0.3353, 0.25], ["Os", "4a", 0, 0, 0], ["H", "4c", 0, 0.897, 0.25], ["H", "16h", 0.2454, 0.3767, 0.5682]], "relaxed_in": "r²SCAN", "starting_structure": "a guess, made by putting other elements into another crystal's structure, and relaxing or resizing it with learned potentials"}, "ground_state": {"method": "r²SCAN", "program": "our DFT code", "energy_above_hull_meV_per_atom": 0, "band_gap_eV": 1.74, "band_gap_with_spin_orbit_eV": 1.65, "magnetic_order_without_4f_moments": "none"}, "notes_on_the_results": {"notes": ["At their nearest, the two edges' k-points lie 0.20 Å⁻¹ apart.", "The gap with spin–orbit coupling is HSE06's, less the 0.09 eV that the coupling takes from the gap in VASP's r²SCAN on this structure. That is only an estimate. The least direct gap with it is estimated in the same way. The coupling can't be added in our DFT code, since our PAW files with 4f electrons in the core are only scalar-relativistic."]}, "run_times": {"this_property": ["Our DFT code, HSE06 single point with band energies (14 atoms, 90 k-points, bands at 8 k-points): 95 s on 16 vCPUs (Intel Xeon)."]}}